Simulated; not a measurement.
{"formula": "BaZn3(CO3)4", "space_group": "R32", "property": "electric field gradients and quadrupole couplings", "method": {"name": "r²SCAN", "program": "dft", "known_error": "In our tests on 74 crystals, 83 quadrupole couplings of various elements lay typically 10% from the measured ones, and within 25% four times in five, though small ones can be far off."}, "notes": ["The gradients are for atoms at rest. Vzz is the tensor's principal value of largest size. A coupling is the size of eQVzz/h, for the isotope's tabulated quadrupole moment Q (Stone, IAEA, INDC(NDS)-0833, 2021). A site's number counts its element's sites in the structure's order.", "The remaining notes are on the crystal's structure and ground state.", "The gap in r²SCAN is typically 20 to 30% too narrow, by our tests."], "caution": "Some of these results are doubtful; see the notes after them.", "values": {"sites": {"Ba": {"Vzz_1e21_V_per_m2": -11.9, "asymmetry": 0.0, "isotope": "137Ba", "quadrupole_coupling_size_MHz": 67.9, "highest_NQR_line_MHz": 34.0}, "Zn": {"Vzz_1e21_V_per_m2": 1.35, "asymmetry": 0.26, "Vzz_axis": "at 72° to its shortest bond (to O)", "isotope": "67Zn", "quadrupole_coupling_size_MHz": 3.97, "highest_NQR_line_MHz": 1.18}, "C1": {"Vzz_1e21_V_per_m2": 2.9, "asymmetry": 0.0}, "C2": {"Vzz_1e21_V_per_m2": 2.74, "asymmetry": 0.15}, "O1": {"Vzz_1e21_V_per_m2": 12.5, "asymmetry": 0.78, "isotope": "17O", "quadrupole_coupling_size_MHz": 7.74, "highest_NQR_line_MHz": 2.12}, "O2": {"Vzz_1e21_V_per_m2": -13.9, "asymmetry": 0.88, "isotope": "17O", "quadrupole_coupling_size_MHz": 8.58, "highest_NQR_line_MHz": 2.31}, "O3": {"Vzz_1e21_V_per_m2": 13.0, "asymmetry": 0.98, "isotope": "17O", "quadrupole_coupling_size_MHz": 8.05, "highest_NQR_line_MHz": 2.13}}}, "structure": {"cell": {"a": 9.662, "c": 8.147}, "sites": [["Ba", "3a", 0, 0, 0], ["Zn", "9d", 0.5454, 0, 0], ["C", "3b", 0, 0, 0.5], ["C", "9e", 0.4519, 0, 0.5], ["O", "9e", 0.5874, 0, 0.5], ["O", "9e", 0.8661, 0, 0.5], ["O", "18f", 0.0093, 0.2131, 0.1995]], "relaxed_in": "r²SCAN", "starting_structure": "a calculated one from the Alexandria database"}, "ground_state": {"method": "r²SCAN", "program": "dft", "energy_above_hull_meV_per_atom": 55, "magnetic_order": "none"}, "notes_on_the_results": {"notes": ["Where the asymmetry is near 1, Vzz's sign and axis say little."]}, "run_times": {"this_property": ["r²SCAN single point with electric field gradients (20 atoms, 176 k-points): 30 s on 4 vCPUs (Intel Xeon)."]}}